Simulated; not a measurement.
{"series": "A metal's adatom takes a ligand from the terrace and desorbs (the metal and its face: Rh on Rh(111); the element that it takes: Cl; the atoms of that element that it already has: 2; its other ligands, which are O atoms: 0)", "what_changes": "the atoms of that element on the cell's terrace", "about": "These values are gathered from the members' own records, and the series may have further members that aren't given here. A pair of members is compared in the methods that have both. The methods disagree on it if two put it in opposite orders, each by more than any stated margin, and it's otherwise too close to tell if one is within that margin. Signs are counted likewise. A percentage is null where the mean size is within the margin. Agreement between methods doesn't show that they're right.", "quantities": [{"quantity": "the barrier to the ligand's uptake, from the lowest earlier minimum, in eV", "methods_and_checks": ["Plane-wave PAW DFT on slabs in the DFT code, with no zero-point terms. A learned potential proposed the structures, r²SCAN+rVV10 converged them, and any other method is a single point on those. This sort of step hasn't been checked against measurements. In a related check of 14 measured bonds of H, O, Cl and I atoms to metals, r²SCAN+rVV10 overbound by a mean 12% (28% in the four with a halogen), where RPBE erred by 5%. The methods' agreement is therefore also counted without them. Each member's path starts from just one arrangement. So a difference of several tenths of an eV, or as much as a barrier itself, may only reflect the side from which the ligand comes, or a missed path."], "members": [{"member": "1", "note": "Its own record lists a doubt. The barrier counts from before a move of 1.4 Å to the path's start, whose own saddle wasn't located. ", "r²SCAN+rVV10": 0.42, "rev-vdW-DF2": 0.37, "RPBE": 0.42}, {"member": "4", "note": "Its own record lists a doubt.", "r²SCAN+rVV10": 0.2, "rev-vdW-DF2": 0.15, "RPBE": 0.22}, {"member": "6", "note": "Its own record lists a doubt. Its path ends 0.17 eV above the lowest adsorbed product found.", "r²SCAN+rVV10": 0.24, "rev-vdW-DF2": 0.2, "RPBE": 0.23}], "agreement": {"margin": 0.03, "rev-vdW-DF2 against r²SCAN+rVV10": {"on_each_member's_sign": {"agree": 3, "disagree": 0}, "on_each_pair's_order": {"agree": 3, "disagree": 0}, "mean_difference": -0.0467, "mean_absolute_difference_as_percent_of_the_mean_size": 16.3, "mean_absolute_difference_in_changes_between_members_as_percent_of_their_mean_size": 4.5}, "RPBE against r²SCAN+rVV10": {"on_each_member's_sign": {"agree": 3, "disagree": 0}, "on_each_pair's_order": {"agree": 2, "disagree": 0, "too_close_to_tell": 1}, "mean_difference": 0.00333, "mean_absolute_difference_as_percent_of_the_mean_size": 3.5, "mean_absolute_difference_in_changes_between_members_as_percent_of_their_mean_size": 13.6}}}, {"quantity": "the reaction energy of the ligand's uptake, to the lowest adsorbed product found, in eV", "methods_and_checks": ["Plane-wave PAW DFT on slabs in the DFT code, with no zero-point terms. A learned potential proposed the structures, r²SCAN+rVV10 converged them, and any other method is a single point on those. This sort of step hasn't been checked against measurements. In a related check of 14 measured bonds of H, O, Cl and I atoms to metals, r²SCAN+rVV10 overbound by a mean 12% (28% in the four with a halogen), where RPBE erred by 5%. The methods' agreement is therefore also counted without them."], "members": [{"member": "1", "note": "Its own record lists a doubt.", "r²SCAN+rVV10": 0.32, "rev-vdW-DF2": 0.25, "RPBE": 0.29}, {"member": "4", "note": "Its own record lists a doubt.", "r²SCAN+rVV10": 0.0, "rev-vdW-DF2": -0.03, "RPBE": -0.01}, {"member": "6", "note": "Its own record lists a doubt.", "r²SCAN+rVV10": -0.22, "rev-vdW-DF2": -0.14, "RPBE": -0.14}], "agreement": {"margin": 0.03, "rev-vdW-DF2 against r²SCAN+rVV10": {"on_each_member's_sign": {"agree": 2, "disagree": 0, "too_close_to_tell": 1}, "on_each_pair's_order": {"agree": 3, "disagree": 0}, "mean_difference": -0.00667, "mean_absolute_difference_as_percent_of_the_mean_size": 33.3, "mean_absolute_difference_in_changes_between_members_as_percent_of_their_mean_size": 27.8}, "RPBE against r²SCAN+rVV10": {"on_each_member's_sign": {"agree": 2, "disagree": 0, "too_close_to_tell": 1}, "on_each_pair's_order": {"agree": 3, "disagree": 0}, "mean_difference": 0.0133, "mean_absolute_difference_as_percent_of_the_mean_size": 22.2, "mean_absolute_difference_in_changes_between_members_as_percent_of_their_mean_size": 20.4}}}, {"quantity": "the desorption energy of the lowest adsorbed product found, in eV", "methods_and_checks": ["Plane-wave PAW DFT on slabs in the DFT code, with no zero-point terms. A learned potential proposed the structures, r²SCAN+rVV10 converged them, and any other method is a single point on those. This sort of step hasn't been checked against measurements. In a related check of 14 measured bonds of H, O, Cl and I atoms to metals, r²SCAN+rVV10 overbound by a mean 12% (28% in the four with a halogen), where RPBE erred by 5%. The methods' agreement is therefore also counted without them."], "members": [{"member": "1", "note": "Its own record lists a doubt.", "r²SCAN+rVV10": 5.27, "rev-vdW-DF2": 4.9, "RPBE": 3.02}, {"member": "4", "note": "Its own record lists a doubt.", "r²SCAN+rVV10": 5.16, "rev-vdW-DF2": 4.84, "RPBE": 2.77}, {"member": "6", "note": "Its own record lists a doubt.", "r²SCAN+rVV10": 4.0, "rev-vdW-DF2": 3.68, "RPBE": 1.47}], "agreement": {"margin": 0.03, "all methods but RPBE": {"on_each_member's_sign": {"agree": 3, "disagree": 0}, "on_each_pair's_order": {"agree": 3, "disagree": 0}}, "all methods": {"on_each_member's_sign": {"agree": 3, "disagree": 0}, "on_each_pair's_order": {"agree": 3, "disagree": 0}}, "rev-vdW-DF2 against r²SCAN+rVV10": {"on_each_member's_sign": {"agree": 3, "disagree": 0}, "on_each_pair's_order": {"agree": 3, "disagree": 0}, "mean_difference": -0.337, "mean_absolute_difference_as_percent_of_the_mean_size": 7.0, "mean_absolute_difference_in_changes_between_members_as_percent_of_their_mean_size": 3.9}, "RPBE against r²SCAN+rVV10": {"on_each_member's_sign": {"agree": 3, "disagree": 0}, "on_each_pair's_order": {"agree": 3, "disagree": 0}, "mean_difference": -2.39, "mean_absolute_difference_as_percent_of_the_mean_size": 49.7, "mean_absolute_difference_in_changes_between_members_as_percent_of_their_mean_size": 22.0}}}, {"quantity": "the reaction energy, to the product in the gas, in eV", "methods_and_checks": ["Plane-wave PAW DFT on slabs in the DFT code, with no zero-point terms. A learned potential proposed the structures, r²SCAN+rVV10 converged them, and any other method is a single point on those. This sort of step hasn't been checked against measurements. In a related check of 14 measured bonds of H, O, Cl and I atoms to metals, r²SCAN+rVV10 overbound by a mean 12% (28% in the four with a halogen), where RPBE erred by 5%. The methods' agreement is therefore also counted without them."], "members": [{"member": "1", "note": "Its own record lists a doubt.", "r²SCAN+rVV10": 5.59, "rev-vdW-DF2": 5.16, "RPBE": 3.31}, {"member": "4", "note": "Its own record lists a doubt.", "r²SCAN+rVV10": 5.16, "rev-vdW-DF2": 4.81, "RPBE": 2.76}, {"member": "6", "note": "Its own record lists a doubt.", "r²SCAN+rVV10": 3.78, "rev-vdW-DF2": 3.55, "RPBE": 1.33}], "agreement": {"margin": 0.03, "all methods but RPBE": {"on_each_member's_sign": {"agree": 3, "disagree": 0}, "on_each_pair's_order": {"agree": 3, "disagree": 0}}, "all methods": {"on_each_member's_sign": {"agree": 3, "disagree": 0}, "on_each_pair's_order": {"agree": 3, "disagree": 0}}, "rev-vdW-DF2 against r²SCAN+rVV10": {"on_each_member's_sign": {"agree": 3, "disagree": 0}, "on_each_pair's_order": {"agree": 3, "disagree": 0}, "mean_difference": -0.337, "mean_absolute_difference_as_percent_of_the_mean_size": 7.0, "mean_absolute_difference_in_changes_between_members_as_percent_of_their_mean_size": 11.0}, "RPBE against r²SCAN+rVV10": {"on_each_member's_sign": {"agree": 3, "disagree": 0}, "on_each_pair's_order": {"agree": 3, "disagree": 0}, "mean_difference": -2.38, "mean_absolute_difference_as_percent_of_the_mean_size": 49.1, "mean_absolute_difference_in_changes_between_members_as_percent_of_their_mean_size": 9.4}}}]}